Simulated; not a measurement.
{"material": "amorphous SiO₂/largely crystalline HfO₂ with an oxide layer of 75% Nb and 25% Ac", "family": "dipole layers between amorphous silica and largely crystalline hafnia", "design": {"dopant": "Ac", "codopant": "Nb", "share": 75}, "added_cations_1e14_per_cm2": {"Ac": 1.81, "Nb": 5.44}, "method": "Learned potentials made this structure. NEP89 quenched the two films, and PET-MAD relaxed them, and then, with every mass set to 25 u, melted the middle of the stack at 5000 K, held it at 3200 K for 4.5 ps, cooled it to 1400 K in 9 ps and then to 100 K, and relaxed it. r²SCAN at 500 eV (PAW, Γ point, dipole correction) then relaxed it for up to 12 steps, towards 0.12 eV/Å. Atoms tagged 0 stayed where the potentials put them, and those tagged 2 moved as one body. The undoped stacks' and crystalline oxides' values were calculated beforehand in the DFT code, with the same PAW files. A threshold shift is the vacuum step of a blank, which is the same stack with a layer of HfO₂, less this stack's.", "check_against_measurements": "This method missed its check: for six elements, differences between mean shifts were 0.32 V off, where 0.25 was allowed and predicting no change gives 0.44. That supports a large change's direction, and not its size. The other quantities are unchecked. No measured shift was compared for Ac. No measured shift was compared for Nb.", "limits": "There is no silicon channel, gate metal or fixed charge, and the layer was put at the interface by hand. The potentials have no explicit long-range electrostatics. PET-MAD's energies favour large dipoles more than r²SCAN's do, so it probably exaggerates differences between layers. The slab's free faces can set its gap. The melt's height is fixed by an assumed volume for each oxide, which the added thickness mostly repeats.", "note": "This is one small glass. Its step scatters from glass to glass by 0.6 to 1.2 V, depending on the layer, so only the mean of many is a prediction. A state's shares are as the DFT code divides it among the atoms, and another division would give other shares.", "zero_of_the_shifts": "The blank only adds HfO₂ to HfO₂, which should shift nothing, yet its vacuum step lies 0.26 ± 0.05 V from that of the stack with no layer, for an unknown cause. So the zero of these shifts is unsure by about that much, and those from the blank were mostly more negative than the measured ones. This layer's mean shift is negative from the blank and positive from the stack with no layer, so the calculation doesn't show which way it moves a threshold.", "threshold_shift_of_all_cells_V": {"mean": -0.181, "standard_error": 0.074, "cells": 128, "mean_from_the_stack_with_no_layer": 0.084}, "r2SCAN": {"vacuum_step_hafnia_less_silica_eV": -2.438, "slab_gap_eV": 2.194, "highest_filled_state_shares": {"Si": 0.04, "O": 0.91, "Hf": 0.0, "Nb": 0.01, "Ac": 0.05}, "lowest_empty_state_shares": {"Si": 0.0, "O": 0.33, "Hf": 0.05, "Nb": 0.62, "Ac": 0.0}, "threshold_shift_V": 0.597, "largest_force_left_eV_per_angstrom": 0.078, "dopants": {"Ac": {"effective_coordination_number": 5.18, "oxygen_bond_angstrom": 2.508, "share_of_its_oxygens_on_Si": 0.8, "share_of_its_oxygens_on_Hf": 0.2}, "Nb": {"effective_coordination_number": 4.55, "oxygen_bond_angstrom": 1.924, "share_of_its_oxygens_on_Si": 0.36, "share_of_its_oxygens_on_Hf": 0.44}}, "Si_O_Si_bridges": 41, "oxygens_on_one_Si": 14, "O_O_bonds": 0}, "structure_from_the_learned_potentials": {"cell_angstrom": [10.5, 10.5, 30.0], "elements": "Si O O O O Si Si O O O Si O Si O O Si Si O Si Si O O O O O O O Si O O Si O O O O O O O Si O Si Si O O Si O Si O O O O Si O O O O Si O O O Si O O Si O O Si O O Si Si Si O O O O Hf O O Hf Hf O O O O O Hf O O O O O Hf O O O Hf O O O O O O Hf O O Hf Hf Hf O O O O O Hf O O Hf Hf Hf O O Hf O O Hf O O O O Hf Hf O O Hf O Hf O Hf Hf O Hf Hf O Nb O O Nb O Nb O O O O O O Ac Ac O O O O O Nb O O Nb O O Nb", "tags": "11111010010010001101010101001101001111001001101010010010000111100101101111211121121112111212112221221111212212122111111222222121212211222212222211111111111111111111111111", "positions_angstrom": [[7.587, 4.13, 15.824], [6.894, 7.621, 13.385], [3.437, 1.805, 9.915], [7.776, 1.191, 13.154], [7.912, 5.026, 12.524], [1.683, 9.349, 5.967], [9.244, 6.754, 9.668], [3.358, 4.165, 8.563], [4.925, 0.256, 5.725], [8.917, 7.94, 10.763], [9.61, 0.079, 6.151], [5.833, 0.377, 8.191], [2.197, 1.17, 10.793], [0.012, 7.313, 8.843], [5.95, 8.423, 5.395], [5.747, 9.278, 8.461], [7.534, 2.475, 9.945], [9.615, 6.838, 13.068], [7.364, 8.308, 6.239], [6.41, 1.006, 12.208], [2.105, 6.207, 7.81], [0.025, 4.234, 12.452], [8.967, 1.576, 5.973], [9.337, 0.297, 15.324], [4.511, 8.769, 7.516], [5.489, 8.649, 9.911], [7.072, 8.589, 7.823], [4.584, 9.181, 5.922], [7.0, 1.084, 10.678], [2.499, 0.199, 12.038], [1.116, 0.447, 8.272], [5.392, 2.162, 12.538], [8.209, 4.13, 6.664], [3.106, 8.949, 5.244], [9.182, 9.464, 13.062], [4.98, 8.503, 14.965], [6.397, 3.602, 10.019], [5.782, 9.978, 12.571], [8.014, 2.541, 6.895], [8.266, 6.064, 8.564], [9.72, 8.212, 12.167], [0.682, 6.831, 7.439], [0.907, 7.991, 6.36], [0.788, 8.514, 11.984], [6.079, 8.983, 13.812], [1.533, 2.036, 8.257], [8.374, 0.009, 14.034], [8.243, 2.182, 8.467], [1.762, 5.008, 10.396], [2.145, 10.183, 7.279], [6.48, 2.259, 6.488], [2.313, 9.08, 12.106], [10.131, 0.107, 7.709], [10.202, 5.732, 6.783], [2.509, 4.541, 12.9], [7.892, 6.78, 6.07], [8.597, 5.654, 7.014], [3.987, 2.076, 7.297], [8.492, 9.428, 5.832], [9.627, 5.471, 10.528], [1.529, 4.063, 11.726], [3.936, 6.392, 9.592], [8.761, 3.006, 10.925], [5.31, 1.259, 6.929], [0.48, 10.253, 5.273], [1.472, 2.498, 11.348], [3.064, 2.584, 8.495], [1.277, 0.169, 9.858], [5.066, 6.794, 11.833], [2.675, 5.5, 9.13], [4.454, 7.573, 10.605], [9.106, 4.413, 11.606], [2.223, 2.926, 18.974], [9.037, 8.108, 19.129], [1.997, 9.316, 22.942], [2.199, 5.461, 19.099], [2.218, 6.719, 17.426], [7.781, 2.497, 15.902], [8.995, 9.316, 22.941], [1.89, 6.727, 20.703], [3.792, 4.103, 19.622], [3.747, 8.99, 24.755], [1.468, 7.653, 15.794], [0.329, 0.231, 21.114], [0.248, 7.965, 20.975], [1.992, 1.344, 22.741], [0.396, 3.886, 18.544], [5.364, 2.898, 19.109], [3.708, 5.525, 21.153], [5.496, 4.065, 22.941], [7.198, 2.778, 20.939], [8.997, 4.068, 22.944], [0.209, 9.361, 19.517], [0.049, 9.467, 17.426], [3.746, 1.297, 24.695], [0.245, 6.55, 24.706], [3.748, 10.429, 23.224], [3.893, 0.568, 15.1], [7.246, 6.548, 24.7], [1.997, 4.068, 22.939], [0.331, 5.482, 21.1], [7.214, 0.2, 20.968], [3.712, 2.712, 21.054], [7.418, 9.428, 19.272], [0.249, 3.738, 24.754], [7.18, 7.984, 20.772], [5.496, 7.844, 24.331], [0.245, 10.431, 23.225], [5.491, 1.549, 20.634], [7.245, 3.738, 24.756], [3.889, 8.044, 20.363], [0.245, 8.992, 24.754], [8.994, 1.344, 22.744], [3.651, 8.93, 17.226], [7.122, 4.166, 19.249], [5.975, 8.025, 18.444], [5.407, 5.422, 19.231], [8.885, 1.654, 20.646], [5.593, 6.812, 20.651], [8.995, 7.844, 24.332], [8.997, 6.596, 22.747], [3.747, 6.548, 24.703], [5.495, 2.593, 24.33], [5.494, 1.343, 22.744], [0.246, 1.298, 24.697], [1.944, 1.597, 20.594], [7.244, 8.99, 24.755], [1.776, 7.984, 18.945], [5.494, 6.591, 22.747], [0.103, 2.686, 20.3], [8.996, 2.593, 24.33], [1.995, 7.845, 24.335], [7.126, 4.557, 17.285], [7.278, 5.468, 21.009], [0.246, 5.183, 23.232], [5.497, 9.315, 22.939], [3.747, 5.182, 23.23], [7.247, 1.297, 24.702], [9.067, 6.618, 20.572], [7.247, 5.18, 23.229], [1.995, 6.596, 22.75], [1.996, 2.593, 24.327], [7.247, 10.431, 23.228], [3.746, 3.739, 24.755], [7.941, 6.313, 14.19], [9.251, 7.627, 15.338], [10.307, 2.422, 17.366], [3.106, 9.567, 15.233], [3.697, 0.187, 21.014], [5.417, 7.555, 16.714], [3.105, 8.425, 10.887], [1.307, 10.126, 14.971], [8.999, 4.88, 15.286], [7.14, 9.749, 14.746], [2.058, 0.059, 19.143], [1.061, 5.142, 16.904], [5.335, 4.407, 11.968], [0.782, 5.545, 14.515], [7.53, 10.384, 17.417], [5.337, 10.47, 19.158], [6.889, 6.935, 15.916], [8.079, 2.382, 18.688], [9.159, 0.21, 19.235], [3.697, 9.552, 19.228], [4.07, 6.256, 16.801], [6.649, 4.778, 14.635], [8.632, 1.377, 17.165], [2.921, 8.623, 13.525], [9.159, 5.01, 19.181], [10.421, 9.048, 15.712]]}, "structure_after_r2SCAN": {"cell_angstrom": [10.5, 10.5, 30.0], "elements": "Si O O O O Si Si O O O Si O Si O O Si Si O Si Si O O O O O O O Si O O Si O O O O O O O Si O Si Si O O Si O Si O O O O Si O O O O Si O O O Si O O Si O O Si O O Si Si Si O O O O Hf O O Hf Hf O O O O O Hf O O O O O Hf O O O Hf O O O O O O Hf O O Hf Hf Hf O O O O O Hf O O Hf Hf Hf O O Hf O O Hf O O O O Hf Hf O O Hf O Hf O Hf Hf O Hf Hf O Nb O O Nb O Nb O O O O O O Ac Ac O O O O O Nb O O Nb O O Nb", "tags": "11111010010010001101010101001101001111001001101010010010000111100101101111211121121112111212112221221111212212122111111222222121212211222212222211111111111111111111111111", "positions_angstrom": [[7.801, 4.1, 15.836], [7.033, 7.575, 13.387], [3.449, 1.778, 9.898], [7.916, 1.157, 13.152], [7.994, 5.01, 12.552], [1.683, 9.349, 5.967], [9.252, 6.747, 9.668], [3.358, 4.165, 8.563], [4.925, 0.256, 5.725], [8.99, 7.928, 10.799], [9.61, 0.079, 6.151], [5.833, 0.377, 8.191], [2.208, 1.154, 10.771], [0.012, 7.313, 8.843], [5.95, 8.423, 5.395], [5.747, 9.278, 8.461], [7.576, 2.461, 9.956], [9.741, 6.793, 13.074], [7.364, 8.308, 6.239], [6.53, 0.99, 12.221], [2.105, 6.207, 7.81], [0.083, 4.228, 12.443], [8.967, 1.576, 5.973], [9.491, 0.275, 15.31], [4.511, 8.769, 7.516], [5.526, 8.625, 9.905], [7.072, 8.589, 7.823], [4.584, 9.181, 5.922], [7.089, 1.054, 10.684], [2.525, 0.214, 12.038], [1.116, 0.447, 8.272], [5.513, 2.129, 12.592], [8.209, 4.13, 6.664], [3.106, 8.949, 5.244], [9.319, 9.421, 13.091], [5.132, 8.473, 14.962], [6.441, 3.577, 10.053], [5.932, 9.948, 12.581], [8.014, 2.541, 6.895], [8.266, 6.064, 8.564], [9.83, 8.172, 12.178], [0.682, 6.831, 7.439], [0.907, 7.991, 6.36], [0.905, 8.464, 12.035], [6.229, 8.942, 13.801], [1.533, 2.036, 8.257], [8.508, -0.02, 14.036], [8.243, 2.182, 8.467], [1.728, 5.005, 10.365], [2.145, 10.183, 7.279], [6.48, 2.259, 6.488], [2.409, 9.092, 12.102], [10.131, 0.107, 7.709], [10.202, 5.732, 6.783], [2.595, 4.489, 12.815], [7.892, 6.78, 6.07], [8.597, 5.654, 7.014], [3.987, 2.076, 7.297], [8.492, 9.428, 5.832], [9.636, 5.459, 10.517], [1.557, 4.038, 11.677], [3.939, 6.362, 9.643], [8.824, 2.988, 10.921], [5.31, 1.259, 6.929], [0.48, 10.253, 5.273], [1.463, 2.481, 11.299], [3.064, 2.584, 8.495], [1.286, 0.145, 9.852], [5.09, 6.842, 11.882], [2.675, 5.5, 9.13], [4.491, 7.566, 10.615], [9.161, 4.392, 11.601], [2.474, 2.934, 18.97], [9.277, 8.108, 19.136], [2.257, 9.344, 22.932], [2.472, 5.475, 19.098], [2.411, 6.699, 17.408], [8.028, 2.475, 15.929], [9.256, 9.344, 22.931], [2.142, 6.741, 20.687], [4.048, 4.115, 19.609], [4.008, 9.018, 24.745], [1.646, 7.65, 15.804], [0.594, 0.242, 21.099], [0.5, 7.98, 20.971], [2.253, 1.371, 22.731], [0.641, 3.859, 18.521], [5.621, 2.907, 19.111], [3.971, 5.54, 21.144], [5.756, 4.092, 22.931], [7.458, 2.791, 20.951], [9.257, 4.096, 22.934], [0.46, 9.365, 19.5], [0.23, 9.501, 17.419], [4.006, 1.325, 24.685], [0.505, 6.577, 24.695], [4.008, 10.457, 23.214], [4.081, 0.576, 15.063], [7.507, 6.576, 24.69], [2.258, 4.096, 22.929], [0.593, 5.494, 21.099], [7.463, 0.212, 20.962], [3.964, 2.735, 21.048], [7.663, 9.422, 19.279], [0.509, 3.766, 24.744], [7.421, 7.996, 20.778], [5.756, 7.872, 24.321], [0.506, 10.459, 23.215], [5.743, 1.57, 20.627], [7.505, 3.766, 24.746], [4.112, 8.061, 20.358], [0.506, 9.02, 24.744], [9.254, 1.372, 22.734], [3.876, 8.976, 17.236], [7.385, 4.166, 19.249], [6.151, 8.068, 18.475], [5.672, 5.434, 19.224], [9.14, 1.666, 20.627], [5.836, 6.828, 20.63], [9.256, 7.872, 24.321], [9.258, 6.623, 22.737], [4.008, 6.576, 24.693], [5.756, 2.62, 24.32], [5.754, 1.371, 22.734], [0.506, 1.326, 24.687], [2.205, 1.605, 20.582], [7.505, 9.017, 24.745], [1.984, 7.976, 18.918], [5.754, 6.619, 22.737], [0.361, 2.694, 20.312], [9.257, 2.621, 24.32], [2.256, 7.873, 24.324], [7.385, 4.535, 17.307], [7.53, 5.488, 21.011], [0.507, 5.211, 23.222], [5.758, 9.342, 22.929], [4.007, 5.21, 23.219], [7.507, 1.325, 24.691], [9.32, 6.621, 20.565], [7.507, 5.208, 23.219], [2.255, 6.623, 22.74], [2.257, 2.621, 24.317], [7.508, 10.459, 23.217], [4.006, 3.767, 24.744], [8.088, 6.271, 14.188], [9.419, 7.629, 15.35], [10.562, 2.354, 17.402], [3.281, 9.588, 15.209], [3.952, 0.207, 21.019], [5.603, 7.581, 16.718], [3.16, 8.461, 10.854], [1.483, 10.129, 14.977], [9.179, 4.883, 15.293], [7.281, 9.711, 14.756], [2.329, 0.063, 19.137], [1.264, 5.119, 16.922], [5.37, 4.401, 12.006], [0.982, 5.514, 14.466], [7.747, 10.374, 17.429], [5.571, 10.521, 19.147], [7.053, 6.917, 15.936], [8.332, 2.371, 18.699], [9.398, 0.199, 19.236], [3.966, 9.554, 19.194], [4.272, 6.271, 16.809], [6.814, 4.732, 14.695], [8.884, 1.333, 17.166], [3.093, 8.659, 13.498], [9.419, 5.009, 19.196], [10.592, 9.032, 15.705]]}, "run_times": ["melt and quench of 2 cells with the learned potential PET-MAD, 64 runs (170 atoms): 3,037 to 6,193 s each on 4 vCPUs (AMD EPYC, Intel Xeon).", "r²SCAN relaxation, 128 runs (170 atoms): 350 to 2,711 s each on 16 vCPUs (AMD EPYC, Intel Xeon).", "HSE06 single point, 4 runs (170 atoms): 1,071 to 3,193 s each on 16 vCPUs (AMD EPYC, Intel Xeon)."]}